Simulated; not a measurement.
{"formula": "Cs4CeAc3Se8", "space_group": "R-3m", "property": "orbital make-up of the electronic states", "method": {"name": "r²SCAN+rVV10, with Löwdin's projections of the states", "program": "our DFT code", "known_error": "In our tests on 61 crystals, our DFT code and VASP agreed within 0.05 eV on a centre and 1 point on a share nine times in ten, but another choice of orbitals often changes a share by 10 to 60% of itself, and typically moves a centre by 0.1 eV, or by 0.3 for an early metal's d and 0.7 for a metal's p."}, "notes": ["Our DFT code projects the states on free atoms' orbitals, made orthogonal by Löwdin's method, and our own script averages over energy, so counts and shares are approximate.", "A shell's centre is the mean energy of the middle 80% of its filled states, over all its element's atoms, and its marks are the means around their 10% and 90% points. Its count includes its share of the bonds, so a formally empty shell has one too.", "Energies are from the valence-band top, and states are counted down to −12 eV, or −17 for Cs 5p, Ce 5d, Ac 6d and Se 4p. A shell may have gaps between its marks, so its centre is a mean and needn't be a level. Weight in a distant band can pull a mark far out, and the centre too.", "The shares of the highest filled and the lowest empty state are means over any states that are degenerate with them. Those within 0.3 eV can differ, since a flatter band nearby can outweigh that state.", "The rest of the states lies in shells that aren't named, such as most elements' outer s, or in no orbital, as between the atoms. Most metals' empty p shells aren't projected on, so their neighbours' counts and shares take in part of that weight.", "The empty d shell of Cs isn't projected on, so the other atoms' shares take in part of that weight.", "The d shells of Ce and Ac are wide enough to take in part of the neighbours' states, so their weight in the filled states can be too high.", "The f shell of Ac is empty in the free atom, so its count is mixed in from other states, and its weight in the filled states depends much on the projection.", "These states are calculated without spin–orbit coupling, which would split Ce 4f, Cs 5p and Se 4p.", "The remaining notes are on the crystal's structure and ground state.", "r²SCAN leaves the 4f electron of trivalent Ce at the Fermi level, which can make an insulator a metal. A partly filled 4f shell has several states in r²SCAN, and a calculation can end in one that is up to 0.1 eV per atom above the lowest.", "r²SCAN+rVV10 can choose the wrong magnetic order, or give one to a crystal that really has none."], "caution": "The crystal's structure or ground state is in some doubt; see the notes after the results.", "values": {"filled_shells": {"Cs 5p": {"electrons_per_atom": 6.0, "centre_eV": -9.15, "lower_mark_eV": -9.5, "upper_mark_eV": -9.0}, "Ce 5d": {"electrons_per_atom": 1.6, "centre_eV": null, "lower_mark_eV": null, "upper_mark_eV": -2.1}, "Ce 4f": {"electrons_per_atom": 1.2, "centre_eV": -0.19, "lower_mark_eV": -1.8, "upper_mark_eV": 0.0}, "Ac 6d": {"electrons_per_atom": 1.8, "centre_eV": null, "lower_mark_eV": null, "upper_mark_eV": -2.1}, "Ac 5f": {"electrons_per_atom": 0.4, "centre_eV": -2.15, "lower_mark_eV": -4.5, "upper_mark_eV": -1.6}, "Se 4p": {"electrons_per_atom": 4.8, "centre_eV": -2.34, "lower_mark_eV": -3.2, "upper_mark_eV": -1.7}}, "shares_within_0.3_eV_of_the_valence_band_top_percent": {"Ce 4f": 99}, "shares_within_0.3_eV_of_the_conduction_band_bottom_percent": {"Ce 4f": 84, "Ac 6d": 7, "Se 4p": 3, "Ce 5d": 2, "Ac 5f": 1, "the rest": 4}, "shares_of_the_highest_filled_state_percent": {"Ce 4f": 100}, "shares_of_the_lowest_empty_state_percent": {"Ce 4f": 92, "Ac 6d": 5, "Se 4p": 1, "the rest": 1}, "other_spins_edge_below_the_valence_band_top_eV": 1.46, "other_spins_edge_above_the_conduction_band_bottom_eV": 0.12, "top_and_bottom_have_opposite_spins": false}, "structure": {"cell": {"a": 9.101, "c": 25.023}, "sites": [["Cs", "3a", 0, 0, 0], ["Cs", "9e", 0.5, 0, 0], ["Ce", "3b", 0, 0, 0.5], ["Ac", "9d", 0.5, 0, 0.5], ["Se", "6c", 0, 0, 0.2335], ["Se", "18h", 0.1622, 0.8378, 0.5653]], "relaxed_in": "r²SCAN+rVV10", "starting_structure": "a calculated one from the Alexandria database"}, "ground_state": {"method": "r²SCAN+rVV10", "program": "our DFT code", "energy_above_hull_meV_per_atom": 4, "magnetic_order": "ferromagnetic", "kind_of_order_is_decided_in_this_method": false}, "notes_on_the_results": {"notes": ["Part of Ce 5d lies far down, among the s bands, which pull its lower mark down to −11.3 eV, and can pull its centre too, which comes out at −3.38 eV, so neither is given as a value.", "Part of Ac 6d lies far down, among the s bands, which pull its lower mark down to −12.4 eV, and can pull its centre too, which comes out at −3.95 eV, so neither is given as a value.", "The highest energy at which Cs 5p holds most of the states is −8.88 eV, and the next band begins 5.15 eV above that.", "The remaining notes are on the crystal's structure and ground state.", "The magnetic order is undecided, since the lowest states are too close to rank with confidence. The spins lie 9.1 Å or more apart and hardly couple, so they would be paramagnetic at all but the lowest temperatures.", "Beside the open 4f shell of trivalent Ce, the gap in r²SCAN+rVV10 usually opens at the 4f levels, and one of this size was typically a third of HSE06's in our tests."]}, "run_times": {"this_property": ["Our DFT code, r²SCAN+rVV10 single point with density of states (16 atoms, 4×4×4 k-mesh, 8×8×8 k-mesh for the density of states, spin-polarised): 3.5 min on 16 vCPUs (Intel Xeon)."]}}